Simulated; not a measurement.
{"material": "amorphous SiO₂/largely crystalline HfO₂ with an oxide layer of 75% W and 25% Sr", "family": "dipole layers between amorphous silica and largely crystalline hafnia", "design": {"dopant": "W", "codopant": "Sr", "share": 25}, "added_cations_1e14_per_cm2": {"Sr": 1.81, "W": 5.44}, "method": "Learned potentials made this structure. NEP89 quenched the two films, and PET-MAD relaxed them, and then, with every mass set to 25 u, melted the middle of the stack at 5000 K, held it at 3200 K for 4.5 ps, cooled it to 1400 K in 9 ps and then to 100 K, and relaxed it. r²SCAN at 500 eV (PAW, Γ point, dipole correction) then relaxed it for up to 12 steps, towards 0.12 eV/Å. Atoms tagged 0 stayed where the potentials put them, and those tagged 2 moved as one body. The undoped stacks' and crystalline oxides' values were calculated beforehand in the DFT code, with the same PAW files. A threshold shift is the vacuum step of a blank, which is the same stack with a layer of HfO₂, less this stack's.", "check_against_measurements": "This method missed its check: for six elements, differences between mean shifts were 0.32 V off, where 0.25 was allowed and predicting no change gives 0.44. That supports a large change's direction, and not its size. The other quantities are unchecked. Measured with Sr alone, in other stacks: the most negative of five caps of unknown dose (Kirsch et al., Applied Physics Letters, 2008), whose shifts were 0.25 to 0.6 V in size (Sivasubramani et al., VLSI Symposium 2007). No measured shift was compared for W.", "limits": "There is no silicon channel, gate metal or fixed charge, and the layer was put at the interface by hand. The potentials have no explicit long-range electrostatics. PET-MAD's energies favour large dipoles more than r²SCAN's do, so it probably exaggerates differences between layers. The slab's free faces can set its gap. The melt's height is fixed by an assumed volume for each oxide, which the added thickness mostly repeats.", "note": "This is one small glass. Its step scatters from glass to glass by 0.6 to 1.2 V, depending on the layer, so only the mean of many is a prediction. A state's shares are as the DFT code divides it among the atoms, and another division would give other shares.", "zero_of_the_shifts": "The blank only adds HfO₂ to HfO₂, which should shift nothing, yet its vacuum step lies 0.26 ± 0.05 V from that of the stack with no layer, for an unknown cause. So the zero of these shifts is unsure by about that much, and those from the blank were mostly more negative than the measured ones.", "threshold_shift_of_all_cells_V": {"mean": -0.501, "standard_error": 0.077, "cells": 128, "mean_from_the_stack_with_no_layer": -0.236}, "r2SCAN": {"vacuum_step_hafnia_less_silica_eV": 0.037, "slab_gap_eV": 2.87, "highest_filled_state_shares": {"Si": 0.0, "O": 0.96, "Hf": 0.04, "W": 0.0, "Sr": 0.0}, "lowest_empty_state_shares": {"Si": 0.0, "O": 0.38, "Hf": 0.05, "W": 0.58, "Sr": 0.0}, "threshold_shift_V": -1.889, "largest_force_left_eV_per_angstrom": 0.323, "dopants": {"Sr": {"effective_coordination_number": 5.78, "oxygen_bond_angstrom": 2.5, "share_of_its_oxygens_on_Si": 0.09, "share_of_its_oxygens_on_Hf": 0.64}, "W": {"effective_coordination_number": 4.53, "oxygen_bond_angstrom": 1.843, "share_of_its_oxygens_on_Si": 0.08, "share_of_its_oxygens_on_Hf": 0.54}}, "Si_O_Si_bridges": 47, "oxygens_on_one_Si": 2, "O_O_bonds": 0}, "structure_from_the_learned_potentials": {"cell_angstrom": [10.5, 10.5, 30.0], "elements": "Si Si Si O O O O O Si O O O O O O O O O Si O Si O O O Si O O O O O Si O Si O O Si Si O Si Si Si O O O Si O O O Si O O Si O Si Si O O O O O O O O Si O O O Si Si O Si Si Hf O O Hf Hf O Hf O O O O O O Hf O Hf O Hf Hf O O Hf Hf O O O O Hf O O Hf O O O O Hf Hf Hf O Hf O O O O O Hf O O O O O Hf O Hf Hf O Hf O O O Hf O Hf O O O O O Hf O O O W O O O W O O O O O O O O O O O O W W O Sr W O W O O Sr O", "tags": "1010001100100101101101001010101101011000111101100110110100011001010110001221222122211212222212121222111211211122111121211121212211112222212111211111111111111111111111111111", "positions_angstrom": [[4.966, 7.959, 11.138], [5.356, 6.507, 5.711], [5.507, 1.645, 9.032], [4.18, 5.397, 5.55], [1.628, 4.806, 5.479], [1.114, 8.47, 7.645], [4.652, 2.495, 10.118], [4.707, 3.892, 12.321], [8.049, 5.33, 5.923], [6.78, 2.412, 8.376], [0.244, 1.157, 12.219], [6.089, 2.103, 5.859], [2.906, 4.525, 7.774], [2.93, 1.935, 12.191], [0.042, 10.028, 5.846], [8.654, 2.612, 12.63], [5.121, 6.569, 11.963], [6.75, 5.894, 5.118], [2.852, 5.608, 8.987], [5.718, 9.197, 11.885], [1.043, 8.726, 6.053], [5.542, 7.913, 9.627], [2.514, 9.02, 5.494], [9.442, 9.755, 8.179], [0.409, 1.882, 9.315], [4.476, 9.098, 7.397], [3.357, 8.135, 10.943], [7.927, 3.803, 6.431], [2.236, 10.003, 12.106], [8.487, 1.21, 6.628], [0.296, 4.798, 10.24], [1.645, 1.073, 10.012], [0.017, 8.71, 8.803], [0.291, 4.991, 11.846], [3.513, 2.834, 5.837], [1.727, 0.968, 11.614], [9.187, 1.398, 11.697], [0.571, 7.324, 5.393], [4.574, 1.642, 6.21], [4.758, 7.742, 8.231], [4.45, 2.425, 11.713], [9.481, 1.643, 10.094], [6.063, 0.366, 9.873], [5.455, 1.255, 12.289], [0.358, 5.767, 5.832], [0.831, 3.396, 9.657], [0.855, 9.052, 10.138], [5.62, 6.753, 7.294], [9.351, 6.058, 8.357], [1.409, 5.861, 9.698], [9.311, 4.997, 9.585], [4.083, 9.208, 5.816], [3.801, 5.154, 10.225], [1.174, 6.019, 12.776], [9.804, 0.37, 7.05], [9.587, 7.447, 9.13], [4.896, 7.964, 5.092], [0.142, 5.61, 7.452], [4.504, 1.344, 7.815], [7.967, 0.277, 11.734], [2.73, 5.561, 12.68], [0.369, 1.413, 7.755], [4.37, 0.25, 5.393], [4.081, 5.313, 11.825], [9.456, 5.36, 5.096], [1.104, 7.545, 12.223], [3.315, 7.041, 8.398], [1.864, 8.613, 11.317], [6.371, 0.136, 11.456], [8.207, 6.273, 7.243], [3.06, 4.377, 6.151], [7.349, 2.369, 6.84], [0.456, 3.071, 17.429], [9.947, 5.086, 24.852], [6.451, 7.892, 24.907], [8.284, 8.1, 20.802], [1.201, 9.044, 24.476], [9.949, 10.335, 24.853], [8.198, 3.793, 24.481], [3.975, 0.177, 16.604], [1.199, 7.574, 23.086], [1.198, 5.049, 22.894], [2.948, 5.086, 24.848], [8.601, 6.582, 15.862], [4.92, 1.552, 19.304], [2.949, 1.21, 23.377], [8.246, 1.594, 19.405], [8.201, 9.042, 24.481], [6.446, 2.643, 24.908], [6.448, 1.206, 23.383], [1.199, 3.794, 24.476], [8.197, 2.322, 23.094], [4.76, 4.236, 19.432], [2.95, 6.46, 23.378], [6.503, 0.258, 19.541], [4.708, 10.299, 22.895], [6.514, 9.146, 20.997], [2.95, 7.896, 24.903], [4.704, 5.05, 22.896], [4.7, 3.793, 24.478], [2.902, 3.975, 20.937], [10.008, 3.924, 20.897], [1.235, 2.806, 20.817], [8.2, 7.573, 23.092], [5.247, 5.889, 15.367], [0.751, 1.726, 19.112], [8.198, 5.046, 22.897], [2.952, 5.501, 19.585], [8.193, 2.883, 20.93], [10.05, 5.466, 19.558], [4.702, 7.574, 23.089], [9.947, 1.207, 23.38], [5.008, 9.405, 18.986], [9.972, 1.47, 21.328], [9.862, 6.677, 21.259], [0.282, 7.052, 16.909], [8.198, 10.297, 22.898], [1.234, 8.228, 20.781], [6.448, 5.084, 24.855], [9.905, 9.214, 21.191], [1.286, 4.182, 19.034], [8.294, 9.468, 19.149], [1.198, 10.299, 22.894], [8.595, 7.985, 17.318], [9.952, 7.895, 24.904], [4.669, 8.286, 20.724], [4.703, 9.044, 24.478], [1.197, 2.322, 23.086], [9.881, 0.189, 19.731], [4.167, 8.073, 16.744], [6.485, 1.434, 21.307], [8.716, 7.011, 19.037], [6.45, 6.457, 23.381], [4.7, 2.324, 23.088], [9.948, 6.458, 23.379], [6.45, 10.334, 24.856], [2.95, 10.336, 24.846], [2.958, 9.23, 20.754], [2.947, 2.646, 24.902], [2.869, 1.518, 21.231], [4.611, 2.668, 20.861], [3.022, 6.762, 21.245], [9.95, 2.645, 24.905], [1.24, 6.68, 19.447], [6.274, 5.256, 19.763], [9.675, 4.696, 17.563], [9.461, 2.145, 16.246], [1.085, 4.286, 16.022], [5.441, 9.624, 16.701], [0.546, 6.11, 14.245], [6.648, 6.554, 21.103], [6.351, 3.867, 21.142], [3.541, 5.539, 17.524], [1.27, 1.304, 16.553], [9.65, 9.653, 16.672], [9.06, 4.302, 14.816], [6.6, 7.968, 17.106], [0.845, 9.455, 19.182], [1.192, 9.977, 14.667], [8.018, 4.578, 19.632], [4.813, 6.711, 19.415], [10.255, 5.697, 15.921], [5.004, 6.437, 16.956], [6.685, 0.208, 17.425], [3.65, 0.128, 14.251], [8.552, 2.621, 14.568], [9.291, 0.765, 14.3], [0.01, 0.327, 15.628], [5.753, 9.654, 14.973], [6.441, 5.508, 17.918], [2.872, 0.24, 18.781], [6.892, 2.502, 14.896]]}, "structure_after_r2SCAN": {"cell_angstrom": [10.5, 10.5, 30.0], "elements": "Si Si Si O O O O O Si O O O O O O O O O Si O Si O O O Si O O O O O Si O Si O O Si Si O Si Si Si O O O Si O O O Si O O Si O Si Si O O O O O O O O Si O O O Si Si O Si Si Hf O O Hf Hf O Hf O O O O O O Hf O Hf O Hf Hf O O Hf Hf O O O O Hf O O Hf O O O O Hf Hf Hf O Hf O O O O O Hf O O O O O Hf O Hf Hf O Hf O O O Hf O Hf O O O O O Hf O O O W O O O W O O O O O O O O O O O O W W O Sr W O W O O Sr O", "tags": "1010001100100101101101001010101101011000111101100110110100011001010110001221222122211212222212121222111211211122111121211121212211112222212111211111111111111111111111111111", "positions_angstrom": [[4.983, 7.955, 11.15], [5.356, 6.507, 5.711], [5.512, 1.629, 9.039], [4.18, 5.397, 5.55], [1.628, 4.806, 5.479], [1.114, 8.47, 7.645], [4.642, 2.446, 10.128], [4.756, 3.86, 12.293], [8.049, 5.33, 5.923], [6.78, 2.412, 8.376], [0.26, 1.198, 12.291], [6.089, 2.103, 5.859], [2.906, 4.525, 7.774], [2.971, 1.883, 12.21], [0.042, 10.028, 5.846], [8.6, 2.536, 12.717], [5.135, 6.553, 11.951], [6.75, 5.894, 5.118], [2.871, 5.603, 8.988], [5.802, 9.164, 11.852], [1.043, 8.726, 6.053], [5.532, 7.898, 9.624], [2.514, 9.02, 5.494], [9.442, 9.755, 8.179], [0.422, 1.866, 9.326], [4.476, 9.098, 7.397], [3.376, 8.185, 10.97], [7.927, 3.803, 6.431], [2.146, 9.972, 12.182], [8.487, 1.21, 6.628], [0.318, 4.764, 10.186], [1.636, 1.056, 10.054], [0.017, 8.71, 8.803], [0.322, 4.9, 11.786], [3.513, 2.834, 5.837], [1.73, 0.957, 11.659], [9.198, 1.391, 11.748], [0.571, 7.324, 5.393], [4.574, 1.642, 6.21], [4.758, 7.742, 8.231], [4.492, 2.374, 11.736], [9.513, 1.675, 10.147], [6.095, 0.347, 9.85], [5.542, 1.241, 12.266], [0.358, 5.767, 5.832], [0.864, 3.391, 9.554], [0.86, 9.035, 10.14], [5.62, 6.753, 7.294], [9.351, 6.058, 8.357], [1.423, 5.852, 9.679], [9.319, 4.981, 9.562], [4.083, 9.208, 5.816], [3.842, 5.138, 10.195], [1.205, 5.929, 12.708], [9.804, 0.37, 7.05], [9.585, 7.447, 9.123], [4.896, 7.964, 5.092], [0.142, 5.61, 7.452], [4.504, 1.344, 7.815], [8.021, 0.228, 11.696], [2.76, 5.493, 12.622], [0.369, 1.413, 7.755], [4.37, 0.25, 5.393], [4.129, 5.276, 11.798], [9.456, 5.36, 5.096], [1.12, 7.466, 12.184], [3.315, 7.041, 8.398], [1.858, 8.592, 11.336], [6.42, 0.111, 11.436], [8.207, 6.273, 7.243], [3.06, 4.377, 6.151], [7.349, 2.369, 6.84], [0.513, 2.79, 17.345], [9.92, 4.565, 24.818], [6.423, 7.372, 24.874], [8.25, 7.682, 20.872], [1.173, 8.523, 24.443], [9.922, 9.815, 24.819], [8.171, 3.272, 24.447], [3.917, -0.216, 16.8], [1.172, 7.053, 23.052], [1.17, 4.528, 22.86], [2.92, 4.565, 24.814], [9.183, 6.753, 16.14], [4.917, 1.111, 19.267], [2.922, 0.689, 23.344], [8.179, 1.139, 19.344], [8.174, 8.522, 24.447], [6.418, 2.122, 24.874], [6.421, 0.686, 23.349], [1.171, 3.273, 24.442], [8.169, 1.801, 23.061], [4.707, 3.776, 19.462], [2.922, 5.939, 23.344], [6.435, -0.22, 19.529], [4.68, 9.778, 22.861], [6.446, 8.681, 20.996], [2.922, 7.375, 24.869], [4.677, 4.529, 22.862], [4.672, 3.272, 24.444], [2.856, 3.495, 20.938], [9.961, 3.476, 20.832], [1.188, 2.351, 20.772], [8.172, 7.052, 23.058], [5.041, 5.329, 15.296], [0.722, 1.29, 18.994], [8.171, 4.526, 22.864], [2.9, 5.013, 19.59], [8.175, 2.407, 20.876], [9.958, 5.079, 19.538], [4.674, 7.053, 23.056], [9.919, 0.686, 23.347], [4.955, 8.911, 18.976], [9.956, 1.0, 21.26], [9.803, 6.236, 21.239], [1.255, 6.517, 16.756], [8.171, 9.776, 22.864], [1.19, 7.772, 20.795], [6.421, 4.563, 24.821], [9.891, 8.783, 21.156], [1.263, 3.731, 19.041], [8.232, 9.074, 19.261], [1.17, 9.778, 22.86], [8.22, 7.895, 17.452], [9.925, 7.374, 24.87], [4.642, 7.754, 20.716], [4.675, 8.523, 24.445], [1.169, 1.802, 23.053], [9.878, -0.241, 19.647], [3.987, 7.521, 16.757], [6.452, 0.945, 21.272], [8.559, 6.657, 19.022], [6.423, 5.936, 23.348], [4.672, 1.803, 23.055], [9.921, 5.938, 23.346], [6.422, 9.813, 24.823], [2.923, 9.815, 24.813], [2.942, 8.718, 20.803], [2.92, 2.125, 24.868], [2.838, 1.044, 21.184], [4.582, 2.203, 20.854], [3.025, 6.256, 21.218], [9.922, 2.124, 24.872], [1.183, 6.222, 19.465], [6.243, 4.779, 19.712], [9.866, 4.53, 17.504], [9.393, 1.96, 16.333], [1.168, 3.911, 15.893], [5.195, 9.015, 16.675], [0.593, 5.921, 14.166], [6.59, 6.07, 21.073], [6.35, 3.403, 21.09], [3.466, 4.942, 17.53], [1.269, 1.078, 16.239], [9.564, 9.557, 16.951], [9.03, 4.193, 14.904], [6.394, 7.321, 16.96], [0.841, 8.99, 19.186], [0.849, 9.497, 14.736], [7.987, 4.105, 19.535], [4.801, 6.22, 19.344], [10.622, 5.548, 15.954], [4.889, 5.852, 16.904], [6.765, -0.707, 17.306], [3.175, 0.007, 14.598], [8.504, 2.539, 14.671], [9.154, 0.59, 14.362], [-0.173, 0.061, 15.667], [5.289, 9.159, 14.93], [6.305, 4.911, 17.832], [2.848, -0.229, 18.938], [6.851, 2.466, 15.037]]}, "run_times": ["melt and quench of 2 cells with the learned potential PET-MAD, 64 runs (172 atoms): 2,326 to 5,954 s each on 4 vCPUs (AMD EPYC, Intel Xeon).", "r²SCAN relaxation, 128 runs (172 atoms): 147 to 1,812 s each on 16 vCPUs (AMD EPYC, Intel Xeon).", "HSE06 single point, 4 runs (172 atoms): 486 to 867 s each on 16 vCPUs (AMD EPYC, Intel Xeon)."]}